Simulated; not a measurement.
{"formula": "LiBa2LaTe4", "space_group": "P2/m", "property": "relaxed structure and formation energy", "method": {"name": "r²SCAN+rVV10", "program": "dft"}, "notes": ["A learned potential took the relaxation's first steps, and DFT finished it. No distortion of lower symmetry was looked for, except any that an order of spins or orbitals brings, so the crystal may be unstable against one.", "The values with spin–orbit coupling rest on a further run, with no atom moved. All the others leave it out.", "The hull is built from a list of measured and predicted phases of these elements, in the same method. Most of those were relaxed by a learned potential and then loosely by DFT, which in a few left the potential's cell as it was.", "A label such as Ba1 counts that element's sites, in the structure's order.", "Our list of phases has no other structure of this formula, so none was compared.", "The gap in r²SCAN+rVV10 is typically 20 to 30% too narrow, by our tests.", "With spin–orbit coupling a gap in r²SCAN+rVV10 is usually too narrow, so it needn't be nearer the real one than the gap without."], "structure": {"cell": {"a": 8.131, "b": 4.762, "c": 8.204, "beta": 109.09}, "sites": [["Li", "1a", 0, 0, 0], ["Ba", "1f", 0, 0.5, 0.5], ["Ba", "1g", 0.5, 0, 0.5], ["La", "1e", 0.5, 0.5, 0], ["Te", "2m", 0.2553, 0, 0.7754], ["Te", "2n", 0.2432, 0.5, 0.2247]], "relaxed_in": "r²SCAN+rVV10", "before_relaxation": {"source": "a calculated one from the Alexandria database", "space_group": "P2/m", "cell": {"a": 8.203, "b": 4.8, "c": 8.249, "beta": 109.16}, "sites": [["Li", "1a", 0, 0, 0], ["Ba", "1f", 0, 0.5, 0.5], ["Ba", "1g", 0.5, 0, 0.5], ["La", "1e", 0.5, 0.5, 0], ["Te", "2m", 0.2567, 0, 0.777], ["Te", "2n", 0.243, 0.5, 0.2226]]}}, "values": {"formation_energy_eV_per_atom": -1.8, "energy_above_hull_meV_per_atom": 73, "cohesive_energy_eV_per_atom": 4.34, "band_gap_eV": 1.25, "gap_is_direct": true, "least_direct_gap_eV": 1.25, "density_g_per_cm3": 5.15, "volume_Å3_per_atom": 37.52, "magnetic_order": "none", "formation_energy_with_spin_orbit_eV_per_atom": -1.794, "band_gap_with_spin_orbit_eV": 1.03, "least_direct_gap_with_spin_orbit_eV": 1.03, "dimensions_of_bonding": 3, "is_polar": false, "nearest_neighbours_Å": {"Li–Te": 3.19, "La–Te": 3.21, "Ba–Te": 3.45}, "neighbours": {"Li": "6 Te (2 at 3.19 and 4 at 3.25 Å) [LiTe₆ octahedron, angles 86 to 94°]", "Ba1": "6 Te (2 at 3.45 and 4 at 3.47 Å) [BaTe₆ octahedron, angles 86 to 94°]", "Ba2": "6 Te (2 at 3.46 and 4 at 3.47 Å) [BaTe₆ octahedron, angles 86 to 94°]", "La": "6 Te (2 at 3.21 and 4 at 3.26 Å) [LaTe₆ octahedron, angles 86 to 94°]", "Te1": "1 Li at 3.19 Å, 2 La at 3.26 Å and 3 Ba (1 at 3.46 and 2 at 3.47 Å)", "Te2": "1 La at 3.21 Å, 2 Li at 3.25 Å and 3 Ba (1 at 3.45 and 2 at 3.47 Å)"}, "lowest_mixture_of_other_formulas": [{"formula": "LiBaLaTe3", "space_group": "Pnma", "share_of_atoms": 0.75, "formation_energy_eV_per_atom": -1.793, "structure_is_from": "OQMD"}, {"formula": "BaTe", "space_group": "Fm-3m", "share_of_atoms": 0.25, "formation_energy_eV_per_atom": -2.114, "structure_is_from": "the Materials Project"}], "energy_above_that_mixture_meV_per_atom": 73}, "notes_on_the_results": {"notes": ["Through its 6 Te, Li shares edges with 2 Li, 6 Ba and 4 La, and corners with 6 Ba. Through its 6 Te, Ba1 shares edges with 4 Li, 6 Ba and 2 La, and corners with 6 La. Through its 6 Te, Ba2 shares edges with 2 Li, 6 Ba and 4 La, and corners with 6 Li. Through its 6 Te, La shares edges with 4 Li, 6 Ba and 2 La, and corners with 6 Ba.", "The formation energy is relative to bcc Li, bcc Ba, double hcp La and trigonal Te.", "No moments survive from a start with parallel spins.", "The band gap is direct, at Γ."], "on_the_method": {"known_error": "On compounds with a large volume per atom in our tests, it missed measured formation enthalpies by 0.06 eV per atom and volumes by 1.7% on average. Its competing phases and elements may have used any of our builds. Put on one zero, their energies agreed within 0.13 meV per atom in nine of ten, but about one magnetic run in fifty ended in another state."}}, "run_times": {"relaxation_and_ground_state": ["The learned potential PET-MAD, first guess at the structure, which DFT may not use (8 atoms): 10 s on 4 vCPUs (Intel Xeon).", "r²SCAN+rVV10 single point, 2 runs (8 atoms): 9 s (24 k-points) and 21 s (32 k-points, spin-polarised) on 4 vCPUs (Intel Xeon).", "r²SCAN+rVV10 relaxation (8 atoms, 32 k-points, 5 steps): 33 s on 4 vCPUs (Intel Xeon).", "r²SCAN+rVV10 relaxation (8 atoms, 120 k-points, 3 steps): 13 s on 16 vCPUs (Intel Xeon).", "r²SCAN+rVV10 single point with band energies (8 atoms, 32 k-points, bands at 92 k-points): 11 s on 16 vCPUs (Intel Xeon).", "r²SCAN+rVV10 single point with band energies (8 atoms, 32 k-points, bands at 20 k-points): 16 s on 4 vCPUs (Intel Xeon).", "r²SCAN+rVV10+SOC single point with band energies, 2 runs (8 atoms, 24 k-points): 12 s (bands at 12 k-points) and 19 s (with a search for the band edges over many further k-points) on 16 vCPUs (Intel Xeon).", "Together these used 21 vCPU-minutes."]}}